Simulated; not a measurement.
{"formula": "FeMoO4", "space_group": "P2/c", "property": "vacancy", "of": {"defect": "Fe vacancy", "charge": 0}, "method": {"name": "r²SCAN+U (U = 2.5 eV on Fe and 2.7 eV on Mo) supercell, relaxed in a fixed cell", "program": "dft", "known_error": ""}, "notes": ["Only the neutral defect was calculated, though in a crystal with a gap a charged one may cost less.", "The remaining notes are on the crystal's structure and ground state.", "In our tests on oxides, the gap in r²SCAN with a U missed measured ones by 0.5 eV on average, and was about as often too wide as too narrow.", "r²SCAN+U can choose the wrong magnetic order, or give one to a crystal that really has none."], "structure": {"cell": {"a": 4.75, "b": 5.691, "c": 4.95, "beta": 90.4}, "sites": [["Fe", "2e", 0, 0.177, 0.25], ["Mo", "2f", 0.5, 0.6863, 0.25], ["O", "4g", 0.2452, 0.1237, 0.8952], ["O", "4g", 0.2871, 0.3909, 0.437]], "relaxed_in": "r²SCAN+U (U = 2.5 eV on Fe and 2.7 eV on Mo)", "starting_structure": "a calculated one from the Materials Cloud three-dimensional crystals database, as copied in the data set Massive Atomic Diversity"}, "values": {"formation_energy_with_its_atom_put_in_its_element_eV": null, "element_as": null, "change_of_net_moment_muB": null}, "ground_state": {"method": "r²SCAN+U", "program": "dft", "energy_above_hull_meV_per_atom": 10, "magnetic_order": "antiferromagnetic"}, "notes_on_the_results": {"notes": ["Its energy isn't settled. It changes how the orbitals are filled over 5.4 Å away, so the supercell has left the crystal's state. In a supercell of 96 atoms that repeats every 11.1 Å, the calculation gave 2.43 eV for the vacancy, against Fe's fitted energy. The vacancy is set against the supercell relaxed without it, which lies 0.13 eV under the undistorted crystal. The cell's net moment changed by 2.00 μB. A lone vacancy's energy in this crystal may be very different, so nothing here counts as a value. A learned potential (PET-OMat) gave DFT its first guess. Four further starting structures for DFT had a new bond between two of the vacancy's anions, or one anion moved into the empty site. One of the first kind gave the lowest form, though those anions moved apart again. Its lead over the other forms may include the crystal's own gain."]}, "run_times": {"this_property": ["The learned potential PET-OMat, relaxations of a supercell with a vacancy (95 atoms, 1 defect position): 1.8 min on 16 vCPUs (AMD EPYC).", "r²SCAN+U relaxation in a fixed cell, 16 runs (9 k-points, spin-polarised): from 6.0 min (95 atoms, 12 steps) to 27 min (95 atoms, 29 steps) on 16 vCPUs (AMD EPYC), summing to 4.3 h.", "r²SCAN+U single point (24 atoms, 36 k-points, spin-polarised): 21 s on 4 vCPUs (AMD EPYC).", "r²SCAN+U single point, 4 runs (spin-polarised): from 15 s (24 atoms, 64 k-points) to 6.1 min (96 atoms, 16 k-points) on 16 vCPUs (AMD EPYC), summing to 11 min.", "Together these used 72 vCPU-hours.", "Its runs, timed or not, include those on the perfect crystal, but not any shared ones behind its element's energy."]}}